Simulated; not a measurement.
{"formula": "Sc2IrZn16", "space_group": "R3m", "property": "Mössbauer parameters", "of": {"nucleus": "193Ir"}, "method": {"name": "r²SCAN", "program": "dft", "known_error": "These runs use's own PAW data, which differ from the ground state's."}, "notes": ["Spin–orbit coupling is left out, which can move the gradients at and beside Ir. In our tests it moved some heavy elements' by next to nothing, and Bi's in Bi₂Se₃ by over half."], "values": {"sites": {"Ir": {"isomer_shift_mm_per_s": -0.67, "quadrupole_splitting_mm_per_s": -0.18, "Vzz_1e21_V_per_m2": -1.2, "asymmetry": 0, "Vzz_axis": "along c (along its bonds to Sc and Zn)"}}}, "structure": {"cell": {"a": 8.739, "c": 12.823}, "sites": [["Sc", "3a", 0, 0, 0], ["Sc", "3a", 0, 0, 0.344], ["Ir", "3a", 0, 0, 0.5617], ["Zn", "3a", 0, 0, 0.766], ["Zn", "9b", 0.1651, 0.8349, 0.1444], ["Zn", "9b", 0.1662, 0.8338, 0.4963], ["Zn", "9b", 0.1754, 0.8246, 0.8474], ["Zn", "18c", 0.041, 0.3734, 0.3281]], "relaxed_in": "r²SCAN", "starting_structure": "a calculated one from the Alexandria database"}, "ground_state": {"method": "r²SCAN", "program": "dft", "energy_above_hull_meV_per_atom": 42, "magnetic_order": "none"}, "notes_on_the_results": {"notes": ["The parameters are for atoms at rest. Velocities are for the γ ray of 73 keV. The splitting has the sign of eQVzz, for the ground level's tabulated quadrupole moment Q of +751 mb (Stone, IAEA, INDC(NDS)-0833, 2021).", "At Ir, a coarser mesh of k-points changes the quadrupole splitting by 0.04 mm/s.", "By Löwdin's projections in the DFT code, Ir's d orbitals hold 8.56 electrons, and dxy + dx²−y² − (dxz + dyz)/2 − dz² is +0.03, with z along the axis of Vzz. These counts move charge from anions to cations, so they compare only between sites with like neighbours, and to about 0.03 electron. A positive imbalance makes Vzz more positive, but uneven p orbitals, which aren't counted, often outweigh it.", "The isomer shift is against Ir metal, from the density at the nucleus by a straight line that is fitted to the measured shifts of 7 sites. So few sites make the known error itself unsure, and five of them are complex ions, which we calculated in salts of our own choice."]}, "run_times": {"this_property": ["r²SCAN single point with electric field gradients (19 atoms, 864 k-points): 2.9 min on 4 vCPUs (Intel Xeon).", "r²SCAN single point with electric field gradients on a coarser k-mesh as a check (19 atoms, 400 k-points): 57 s on 4 vCPUs (Intel Xeon).", "r²SCAN single point (19 atoms, 400 k-points): 38 s on 16 vCPUs (Intel Xeon).", "Together these used 26 vCPU-minutes."]}}